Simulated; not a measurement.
{"formula": "Na3LiTc2O6", "space_group": "C2/m", "property": "effective masses", "method": {"name": "r²SCAN without spin–orbit coupling or phonons, as the bare bands' conductivity masses, averaged over each edge's carriers at 300 K", "program": "The DFT code and BoltzTraP2 26.3.1"}, "notes": ["A carrier's mass is the harmonic mean over directions.", "The distance to the next band is the least at one k-point, among the states within 0.1 eV of the edge.", "The moments are held in their order, which a real crystal may have lost at 300 K. Another order, even of nearly the same energy, can halve or double a heavy mass.", "Coordinates of k are in the reciprocal axes of the conventional cell.", "The remaining notes are on the crystal's structure and ground state.", "r²SCAN can choose the wrong magnetic order, or give one to a crystal that really has none."], "caution": "Some of these results are doubtful; see the notes after them.", "values": {"electron_mass_mₑ": 6.3, "electron_masses_by_direction_mₑ": {"at 6° from a": 4.5, "along b": 5.0, "at 6° from the normal to the ab plane": 18}, "electron_density_of_states_mass_mₑ": 11, "effective_density_of_conduction_states_at_300_K_per_cm3": 9.7e+20, "conduction_bottom_at": "near k = (0.33, 1, −0.31)", "distance_to_the_next_conduction_band_of_its_spin_eV": 0.04, "hole_mass_mₑ": 8.8, "hole_masses_by_direction_mₑ": {"at 7° from c": 6.3, "along b": 11, "at 7° from the normal to the bc plane": 11}, "hole_density_of_states_mass_mₑ": 9.6, "effective_density_of_valence_states_at_300_K_per_cm3": 7.5e+20, "valence_top_at": "zone-boundary point k = (0, 1, 0)", "distance_to_the_next_valence_band_of_its_spin_eV": 0.06}, "structure": {"cell": {"a": 5.272, "b": 9.142, "c": 5.608, "beta": 108.23}, "sites": [["Na", "2a", 0, 0, 0], ["Na", "4g", 0, 0.3412, 0], ["Li", "2d", 0, 0.5, 0.5], ["Tc", "4h", 0, 0.1674, 0.5], ["O", "4i", 0.2195, 0, 0.7054], ["O", "8j", 0.2442, 0.325, 0.7077]], "relaxed_in": "r²SCAN", "starting_structure": "a calculated one from the Open Quantum Materials Database"}, "ground_state": {"method": "r²SCAN", "program": "dft", "energy_above_hull_meV_per_atom": 0, "magnetic_order": "antiferromagnetic"}, "notes_on_the_results": {"notes": ["The remaining notes are on the crystal's structure and ground state.", "Without a U, the gap in r²SCAN of a compound with moments on an open d shell can be several times too narrow."], "on_the_method": {"known_error": "We have no test on magnets or on bands as narrow as its electrons' and holes', whose masses depend strongly on the functional, and whose real carriers often hop as small polarons."}}, "run_times": {"this_property": ["r²SCAN single point with band energies, 5 runs (12 atoms, 288 k-points, spin-polarised): from 10 s (bands at 1 k-point) to 29 s (bands at 320 k-points) on 16 vCPUs (AMD EPYC), summing to 96 s.", "BoltzTraP2, band interpolation and Boltzmann transport (12 atoms, 12 bands, 374 irreducible k-points): 11 s on 4 vCPUs (AMD EPYC).", "Together these used 26 vCPU-minutes."]}}